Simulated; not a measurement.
{"formula": "ScWFe", "space_group": "Imma", "property": "magnetic ground state among collinear orders", "method": {"name": "r²SCAN", "program": "dft", "known_error": "On metals of V to Ni other than oxides and halides in our tests, it told rightly whether a magnet has a net moment or is an antiferromagnet in 82 of 96, made strong magnets' net moments 14% too large on average, and gave moments to 13 of 22 that have no magnetic order. Its competing phases and elements may have used any of our builds. Put on one zero, their energies agreed within 0.13 meV per atom in nine of ten, but about one magnetic run in fifty ended in another state."}, "notes": ["The moments are spins alone, and a site's is that within a sphere whose radius is about 0.4 of its atom's shortest bond.", "The values with spin–orbit coupling rest on a further run, with no atom moved and the spins started along c. All the others leave it out.", "r²SCAN puts the magnetic metals Cr, Fe and Co too low in energy beside many of their compounds, so one that has been made can seem unstable, most of all where that element is among its competing phases.", "Plain r²SCAN's moments in the antiferromagnetic metals that we tested were about right where the measured ones are large, but 1 to 2 μB too high where those are about 2 μB or less. Plain r²SCAN also gives moments, small or large, to many metals that have no magnetic order."], "caution": "Some of these results are doubtful; see the notes after them.", "values": {"magnetic_order": "antiferromagnetic", "kind_of_order_is_decided_in_this_method": true, "net_moment_μB_per_formula_unit": 0.0, "site_moments_μB": {"Sc": [0.12, -0.12], "Fe": [2.27, -2.27]}, "with_spin_orbit": {"sizes_of_spin_moments_μB": {"Fe": 2.27}}, "without_it_on_the_same_k_points": {"sizes_of_spin_moments_μB": {"Fe": 2.27}}, "list_of_orders": [{"order": "the ground state's order (spins opposed in none of the Fe–Fe pairs at 2.60 Å, all at 4.46 Å, 4/5 at 5.16 Å and none at 5.19 Å)", "energy_meV_per_magnetic_atom": -53}, {"order": "parallel spins", "energy_meV_per_magnetic_atom": 0}, {"order": "spins opposed in none of the Fe–Fe pairs at 2.60 Å, half at 4.46 Å, 3/5 at 5.16 Å and none at 5.19 Å", "energy_meV_per_magnetic_atom": 16.3}, {"order": "spins opposed in half of the Fe–Fe pairs at 2.60 Å, half at 4.46 Å, 2/5 at 5.16 Å and all at 5.19 Å", "energy_meV_per_magnetic_atom": 31}, {"order": "spins opposed in all of the Fe–Fe pairs at 2.60 Å, none at 4.46 Å, 4/5 at 5.16 Å and none at 5.19 Å", "energy_meV_per_magnetic_atom": 85}]}, "structure": {"cell": {"a": 5.188, "b": 5.2, "c": 7.287}, "sites": [["Sc", "4e", 0, 0.25, 0.6267], ["W", "4c", 0.25, 0.25, 0.25], ["Fe", "4a", 0, 0, 0]], "relaxed_in": "r²SCAN", "starting_structure": "a calculated one from the Alexandria database"}, "ground_state": {"method": "r²SCAN", "program": "dft", "energy_above_hull_meV_per_atom": 131}, "notes_on_the_results": {"notes": ["By their coarse meshes of k-points, the list's energies can be several meV off.", "Spins are parallel out to 2.60 Å, and opposed in all of the Fe–Fe pairs at 4.47 Å and in 2/3 at 5.18 Å. The spins form alternating (001) layers, 3.6 Å apart.", "This is the lowest state found from 16 collinear starts. The list's distances and energies, per Fe, are from rougher runs with fewer k-points, on the structure relaxed from parallel spins. With the two compared states relaxed and with the full k-points, this state lies 56 meV per Fe below parallel spins. The list leaves out further states, from +95 up."]}}